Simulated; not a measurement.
{"material": "amorphous Ta₀.₇Mg₀.₃O₂.₀₅ on monolayer WSe₂", "family": "amorphous insulators on monolayer channels", "design": {"channel": "WSe2", "host": "Ta", "guest": "Mg", "share": 0.3, "nitrogen": 0}, "what": "one periodic stack of amorphous Ta₀.₇Mg₀.₃O₂.₀₅ and monolayer WSe₂, with two interfaces", "formula": "Mg12Ta28W12H8O86Se24", "method": "A stack is periodic, with one perfect trigonal prismatic sheet of 12 formula units between the two faces of a film of the insulator. The film was melted and quenched alone by the learned potential PET-MAD, with every mass set to 25 u, and four hydrogens on each face, which extra anions balance (two H₂O in an oxide). Restraints kept it within 21 Å, the anions apart, and each hydrogen on an anion near its face. That potential, with D3's dispersion, laid the sheet on the film and set the stack's height. Then r²SCAN+rVV10 relaxed its atoms for up to about eight steps at Γ, and r²SCAN at one other k-point lined up the sheet and the film's middle by the potentials at their atoms. The insulator's edges are medians over 6 cells of the glass alone, which PET-MAD quenched and r²SCAN relaxed. They are from PBE0 with 1/ε∞ of exact exchange, in one snapshot of PET-MAD's zero-point and 300 K vibrations. The sheet is cut from the 2H crystal, as r²SCAN+rVV10 relaxes that. Its edges are the free sheet's in HSE06, each moved as spin–orbit coupling moves r²SCAN's. The code is our DFT code, but for the crystal, the spin–orbit shifts and the glass's ε∞, which are VASP's.", "check_against_measurements": {"summary": "This method failed its check, against 20 barriers for holes by photoemission on MoS₂ and WS₂ of one or more layers. A change of insulator was 1.31 eV off (root mean square), where 0.5 was allowed and predicting no change gives 1.28. The values were 1.0 eV off, and the worst, one each of TiO₂ and ZnO, 2.5 eV. Three changes of channel on silica were 0.95 eV off, against 0.57. Six conduction edges by internal photoemission were from 0.4 eV too low to 1.4 eV too high. These figures are from before hydrogen was tethered to the anions in the melt. The channel's gap, which the barrier for electrons subtracts, is unchecked, as are the density, the permittivity and the bonds.", "properties": {}}, "caveats": ["The barriers rest on the dipoles of the film's faces, which the potential and the assumed amount of hydrogen set, and the standard errors leave that out. The potential feels no long-range field, and nothing keeps a film unpolarised. So a stack's barriers are for the film's middle, between faces whose own can differ by 2 eV. An insulator that is grown on a sheet may meet it quite differently, and its screening of the sheet's gap isn't included.", "A stack has a gap if r²SCAN gives it over 0.3 eV at its one k-point. The others are averaged in, and the mean is unsound if they are the majority.", "By our own rule, a cell is partly crystallised if its cations' strongest Bragg peak is over half a perfect crystal's. Glassy ones have 0.15 to 0.4 of it, and some lie between.", "The hybrid's gaps of these glasses can miss those of real films by about 2 eV either way. Silica's is 9.9 eV against a measured 8.9 (Afanas'ev and Stesmans, 2000).", "The quick quench leaves defects in some films, such as molecules of water, or silicon with under four anions."], "this_stack": {"electron_barrier_ev": 1.443, "hole_barrier_ev": 2.763, "r2scan_gap_at_one_k_point_ev": 2.274}, "mean_of_all_stacks": {"electron_barrier_ev": 0.788, "hole_barrier_ev": 3.415, "percent_with_a_gap": 100.0}, "partly_crystallised": false, "strongest_bragg_peak_of_the_cations": 0.276, "closest_pair_across_without_hydrogen": {"atoms": "Se–O", "angstrom": 3.0}, "hydrogens_on_no_anion": 0, "oxygens_with_two_or_more_hydrogens": 1, "quench_ps": 13.8, "structure_from_learned_potential": {"lattice_angstrom": [[11.424, 0.0, 0.0], [-5.712, 9.894, 0.0], [0.0, 0.0, 26.405]], "sites_fractional": [["W", 0.1755, 0.6671, 0.0604], ["Se", 0.8429, 0.3339, 0.9962], ["Se", 0.844, 0.3335, 0.1225], ["W", 0.3432, 0.0014, 0.06], ["Se", 0.0101, 0.6666, 0.9968], ["Se", 0.0093, 0.6674, 0.1232], ["W", 0.179, 0.1671, 0.0582], ["Se", 0.8433, 0.8324, 0.9964], ["Se", 0.844, 0.8348, 0.1227], ["W", 0.3441, 0.5001, 0.0599], ["Se", 0.0103, 0.1671, 0.9959], ["Se", 0.0112, 0.1666, 0.1193], ["W", 0.5104, 0.8339, 0.0602], ["Se", 0.178, 0.5021, 0.9971], ["Se", 0.1759, 0.4992, 0.1226], ["W", 0.5103, 0.3338, 0.0597], ["Se", 0.1772, 0.9995, 0.996], ["Se", 0.1765, 0.0015, 0.1225], ["W", 0.6772, 0.6668, 0.0601], ["Se", 0.3451, 0.3351, 0.9961], ["Se", 0.3428, 0.3325, 0.1224], ["W", 0.8421, 0.999, 0.0587], ["Se", 0.5107, 0.6669, 0.9974], ["Se", 0.5102, 0.667, 0.123], ["W", 0.6767, 0.1675, 0.0596], ["Se", 0.342, 0.8338, 0.9981], ["Se", 0.3435, 0.8345, 0.1231], ["W", 0.8434, 0.5003, 0.0599], ["Se", 0.5098, 0.167, 0.9966], ["Se", 0.5105, 0.1676, 0.1229], ["W", 0.0103, 0.8336, 0.0596], ["Se", 0.6772, 0.5006, 0.9968], ["Se", 0.6768, 0.5, 0.123], ["W", 0.0095, 0.3346, 0.0588], ["Se", 0.6755, 1.0, 0.9965], ["Se", 0.6778, 0.0012, 0.1225], ["Ta", 0.2505, 0.3706, 0.4867], ["Ta", 0.6967, 0.6071, 0.3928], ["O", 0.6884, 0.8594, 0.8032], ["Mg", 0.0322, 0.8731, 0.4471], ["O", 0.1818, 0.7071, 0.7404], ["O", 0.0964, 0.9647, 0.3659], ["O", 0.2585, 0.0754, 0.441], ["Ta", 0.5179, 0.9487, 0.653], ["O", 0.4488, 0.845, 0.5861], ["Ta", 0.2409, 0.139, 0.8354], ["O", 0.7484, 0.7517, 0.5603], ["Mg", 0.9343, 0.3796, 0.7482], ["O", 0.3813, 0.6999, 0.7858], ["Mg", 0.685, 0.1926, 0.5537], ["O", 0.1889, 0.2684, 0.4248], ["Ta", 0.3148, 0.6426, 0.5806], ["O", 0.8249, 0.0703, 0.4205], ["O", 0.652, 0.5588, 0.7626], ["O", 0.9007, 0.0486, 0.6712], ["O", 0.2188, 0.7698, 0.8533], ["O", 0.0825, 0.4444, 0.2707], ["O", 0.8828, 0.7512, 0.3973], ["O", 0.1373, 0.2083, 0.3251], ["Ta", 0.9131, 0.9117, 0.5518], ["Mg", 0.0729, 0.5565, 0.3312], ["O", 0.3047, 0.7131, 0.5101], ["O", 0.8678, 0.2865, 0.4803], ["O", 0.8907, 0.0594, 0.7696], ["O", 0.3624, 0.2901, 0.803], ["O", 0.6668, 0.047, 0.5082], ["O", 0.4283, 0.0511, 0.3615], ["Ta", 0.0977, 0.6737, 0.8045], ["O", 0.1395, 0.4638, 0.4631], ["O", 0.5497, 0.9731, 0.8185], ["O", 0.6918, 0.8417, 0.2433], ["Ta", 0.8785, 0.1742, 0.6344], ["O", 0.9423, 0.979, 0.4839], ["O", 0.9979, 0.1898, 0.2299], ["Ta", 0.2196, 0.1581, 0.3809], ["Ta", 0.5898, 0.6254, 0.5215], ["O", 0.4622, 0.6223, 0.5715], ["O", 0.1396, 0.9781, 0.6932], ["O", 0.5791, 0.2579, 0.2878], ["O", 0.0732, 0.2895, 0.628], ["Ta", 0.7087, 0.0445, 0.7772], ["Ta", 0.8291, 0.6493, 0.7496], ["O", 0.4182, 0.5191, 0.4758], ["Mg", 0.7111, 0.0461, 0.3613], ["O", 0.6725, 0.4461, 0.3704], ["Ta", 0.8568, 0.1076, 0.4871], ["O", 0.1584, 0.1852, 0.8875], ["O", 0.8829, 0.82, 0.7212], ["O", 0.5334, 0.2536, 0.4393], ["O", 0.0273, 0.4934, 0.8117], ["O", 0.0391, 0.3335, 0.8848], ["O", 0.1245, 0.4494, 0.7184], ["Ta", 0.482, 0.3257, 0.6041], ["O", 0.9973, 0.3523, 0.3561], ["O", 0.8602, 0.2892, 0.6791], ["O", 0.7048, 0.2117, 0.3743], ["O", 0.8481, 0.0967, 0.3061], ["O", 0.6744, 0.0835, 0.6155], ["O", 0.3256, 0.1414, 0.6018], ["O", 0.973, 0.9096, 0.2697], ["O", 0.4384, 0.603, 0.2767], ["O", 0.1036, 0.021, 0.7898], ["O", 0.4419, 0.7818, 0.6871], ["Ta", 0.2121, 0.9768, 0.633], ["Ta", 0.1305, 0.6226, 0.4374], ["O", 0.1049, 0.5611, 0.581], ["O", 0.3668, 0.3718, 0.6416], ["O", 0.8604, 0.0438, 0.565], ["Mg", 0.4666, 0.4771, 0.7856], ["O", 0.0445, 0.2432, 0.5115], ["Ta", 0.5536, 0.2311, 0.3594], ["Ta", 0.2153, 0.3638, 0.6779], ["Ta", 0.5219, 0.7613, 0.8326], ["O", 0.3907, 0.2646, 0.3592], ["Ta", 0.613, 0.7399, 0.2989], ["O", 0.3604, 0.4998, 0.7289], ["Mg", 0.8738, 0.9944, 0.2468], ["O", 0.5689, 0.4747, 0.5592], ["O", 0.4586, 0.8685, 0.4306], ["O", 0.8754, 0.3064, 0.5764], ["O", 0.9423, 0.6975, 0.8076], ["Ta", 0.0265, 0.406, 0.5312], ["Ta", 0.0167, 0.6711, 0.5621], ["O", 0.2206, 0.4519, 0.5487], ["O", 0.8718, 0.5291, 0.7182], ["O", 0.5033, 0.5977, 0.8456], ["O", 0.9749, 0.5391, 0.4002], ["Ta", 0.486, 0.8764, 0.5002], ["O", 0.9962, 0.555, 0.5022], ["Ta", 0.4182, 0.173, 0.4911], ["O", 0.5435, 0.2377, 0.5474], ["O", 0.2419, 0.6436, 0.3804], ["O", 0.1563, 0.7979, 0.4406], ["Mg", 0.3934, 0.9362, 0.8609], ["O", 0.6136, 0.3422, 0.6457], ["O", 0.1643, 0.8062, 0.6014], ["Ta", 0.0137, 0.2564, 0.304], ["O", 0.6789, 0.598, 0.4636], ["Ta", 0.9989, 0.0176, 0.7307], ["O", 0.2776, 0.5679, 0.6469], ["O", 0.3222, 0.2641, 0.5144], ["O", 0.6368, 0.0201, 0.7117], ["O", 0.4735, 0.8229, 0.896], ["O", 0.3316, 0.0631, 0.865], ["O", 0.7566, 0.7005, 0.3168], ["O", 0.5508, 0.6326, 0.3735], ["O", 0.3852, 0.9917, 0.6599], ["Mg", 0.3318, 0.9427, 0.4192], ["Ta", 0.2962, 0.629, 0.7214], ["Mg", 0.8107, 0.4275, 0.6535], ["O", 0.0323, 0.7005, 0.3089], ["O", 0.5857, 0.859, 0.3382], ["O", 0.1447, 0.2068, 0.7146], ["Mg", 0.869, 0.3389, 0.4089], ["O", 0.4021, 0.9995, 0.4975], ["Ta", 0.9661, 0.811, 0.325], ["O", 0.8749, 0.5782, 0.6029], ["O", 0.7918, 0.2249, 0.7869], ["O", 0.9871, 0.7929, 0.5206], ["O", 0.052, 0.9644, 0.5984], ["Mg", 0.4406, 0.7212, 0.388], ["O", 0.586, 0.7867, 0.4946], ["H", 0.0693, 0.226, 0.2053], ["H", 0.6327, 0.345, 0.2726], ["H", 0.0879, 0.4562, 0.2345], ["H", 0.3888, 0.6134, 0.2493], ["H", 0.0269, 0.3802, 0.8558], ["H", 0.1139, 0.2402, 0.8836], ["H", 0.0876, 0.4043, 0.9091], ["H", 0.4235, 0.7544, 0.921]]}, "structure_after_r2scan": {"lattice_angstrom": [[11.424, 0.0, 0.0], [-5.712, 9.894, 0.0], [0.0, 0.0, 26.405]], "sites_fractional": [["W", 0.1443, 0.6827, 0.061], ["Se", 0.8105, 0.3489, 0.9968], ["Se", 0.8113, 0.3486, 0.1237], ["W", 0.3108, 0.0159, 0.0608], ["Se", 0.978, 0.682, 0.9973], ["Se", 0.9775, 0.6826, 0.124], ["W", 0.1444, 0.1816, 0.0597], ["Se", 0.8108, 0.8475, 0.997], ["Se", 0.8129, 0.8504, 0.1238], ["W", 0.311, 0.5143, 0.0611], ["Se", 0.977, 0.1815, 0.9965], ["Se", 0.9759, 0.1817, 0.1215], ["W", 0.4774, 0.8489, 0.061], ["Se", 0.1459, 0.517, 0.9978], ["Se", 0.1433, 0.5143, 0.1239], ["W", 0.4778, 0.349, 0.0608], ["Se", 0.1448, 0.0153, 0.9967], ["Se", 0.1441, 0.016, 0.1238], ["W", 0.6455, 0.682, 0.0613], ["Se", 0.3116, 0.3491, 0.997], ["Se", 0.3098, 0.3471, 0.124], ["W", 0.8098, 0.0143, 0.0597], ["Se", 0.4781, 0.6808, 0.9986], ["Se", 0.4779, 0.6818, 0.1243], ["W", 0.6446, 0.1822, 0.0605], ["Se", 0.3104, 0.8493, 0.9978], ["Se", 0.3109, 0.8494, 0.1242], ["W", 0.8111, 0.5153, 0.0607], ["Se", 0.4776, 0.1824, 0.9974], ["Se", 0.4782, 0.1822, 0.1239], ["W", 0.9784, 0.8492, 0.0604], ["Se", 0.6445, 0.5155, 0.9975], ["Se", 0.6448, 0.515, 0.1243], ["W", 0.977, 0.349, 0.0598], ["Se", 0.643, 0.0149, 0.997], ["Se", 0.6448, 0.0156, 0.1238], ["Ta", 0.2548, 0.3545, 0.485], ["Ta", 0.7254, 0.6037, 0.3948], ["O", 0.692, 0.8668, 0.8085], ["Mg", 0.0551, 0.8808, 0.448], ["O", 0.1865, 0.7025, 0.7366], ["O", 0.121, 0.9601, 0.3669], ["O", 0.268, 0.0653, 0.4457], ["Ta", 0.5216, 0.9398, 0.652], ["O", 0.4511, 0.8367, 0.5843], ["Ta", 0.2284, 0.1347, 0.8376], ["O", 0.7468, 0.7541, 0.5537], ["Mg", 0.9372, 0.3755, 0.746], ["O", 0.388, 0.7, 0.7836], ["Mg", 0.6853, 0.1793, 0.5526], ["O", 0.2025, 0.2464, 0.4259], ["Ta", 0.3158, 0.6351, 0.5784], ["O", 0.8252, 0.0491, 0.42], ["O", 0.6489, 0.553, 0.7672], ["O", 0.9044, 0.0427, 0.6675], ["O", 0.2183, 0.7679, 0.8486], ["O", 0.1155, 0.4401, 0.2743], ["O", 0.9068, 0.7504, 0.3994], ["O", 0.1709, 0.2059, 0.3273], ["Ta", 0.92, 0.9075, 0.5497], ["Mg", 0.1066, 0.5552, 0.3329], ["O", 0.3053, 0.7051, 0.5067], ["O", 0.8814, 0.2797, 0.4734], ["O", 0.8885, 0.0564, 0.7652], ["O", 0.346, 0.2922, 0.8082], ["O", 0.6727, 0.0355, 0.5071], ["O", 0.3948, 0.0785, 0.3589], ["Ta", 0.0979, 0.6705, 0.8001], ["O", 0.1498, 0.4528, 0.462], ["O", 0.5446, 0.973, 0.8159], ["O", 0.7174, 0.8381, 0.2499], ["Ta", 0.882, 0.1695, 0.6316], ["O", 0.9546, 0.9766, 0.483], ["O", 0.0343, 0.1823, 0.2325], ["Ta", 0.2612, 0.1578, 0.3793], ["Ta", 0.5898, 0.6168, 0.5176], ["O", 0.4684, 0.6243, 0.5667], ["O", 0.1356, 0.9642, 0.692], ["O", 0.5861, 0.2786, 0.2905], ["O", 0.0763, 0.285, 0.6259], ["Ta", 0.7089, 0.044, 0.7767], ["Ta", 0.8238, 0.6444, 0.7502], ["O", 0.4247, 0.5022, 0.4729], ["Mg", 0.7303, 0.0397, 0.3581], ["O", 0.7114, 0.4377, 0.3788], ["Ta", 0.8647, 0.1026, 0.4848], ["O", 0.1359, 0.1685, 0.8895], ["O", 0.8761, 0.814, 0.721], ["O", 0.5415, 0.2257, 0.4422], ["O", 0.0323, 0.4915, 0.8085], ["O", 0.0462, 0.3433, 0.8864], ["O", 0.1269, 0.4444, 0.7154], ["Ta", 0.4824, 0.3227, 0.6031], ["O", 0.0053, 0.3369, 0.3564], ["O", 0.8627, 0.2869, 0.6754], ["O", 0.6991, 0.1926, 0.3704], ["O", 0.8762, 0.091, 0.3067], ["O", 0.6773, 0.0751, 0.6141], ["O", 0.3341, 0.133, 0.6033], ["O", 0.998, 0.901, 0.2708], ["O", 0.4672, 0.5927, 0.2742], ["O", 0.1002, 0.0193, 0.7886], ["O", 0.4548, 0.7744, 0.6855], ["Ta", 0.2141, 0.9663, 0.6326], ["Ta", 0.1539, 0.622, 0.4386], ["O", 0.1073, 0.5496, 0.5793], ["O", 0.3671, 0.3707, 0.6386], ["O", 0.8677, 0.0401, 0.5627], ["Mg", 0.4621, 0.4777, 0.7894], ["O", 0.0542, 0.2345, 0.5104], ["Ta", 0.566, 0.2448, 0.3615], ["Ta", 0.2157, 0.3583, 0.6766], ["Ta", 0.5205, 0.767, 0.8343], ["O", 0.4311, 0.3107, 0.3705], ["Ta", 0.6319, 0.7295, 0.3031], ["O", 0.3614, 0.4934, 0.7287], ["Mg", 0.9006, 0.9879, 0.2487], ["O", 0.5724, 0.4734, 0.5578], ["O", 0.4655, 0.8881, 0.4296], ["O", 0.8792, 0.2896, 0.57], ["O", 0.9425, 0.6943, 0.8059], ["Ta", 0.0364, 0.3987, 0.5283], ["Ta", 0.0197, 0.6612, 0.56], ["O", 0.2286, 0.4454, 0.5474], ["O", 0.8705, 0.5269, 0.7184], ["O", 0.5009, 0.6036, 0.8485], ["O", 0.0024, 0.5367, 0.3984], ["Ta", 0.4889, 0.8738, 0.4989], ["O", 0.0053, 0.5473, 0.5], ["Ta", 0.4236, 0.1605, 0.4949], ["O", 0.5559, 0.2398, 0.5488], ["O", 0.274, 0.644, 0.3853], ["O", 0.1688, 0.7933, 0.4403], ["Mg", 0.3884, 0.9378, 0.8581], ["O", 0.6111, 0.3443, 0.6471], ["O", 0.1661, 0.7956, 0.6001], ["Ta", 0.0427, 0.2505, 0.3061], ["O", 0.6973, 0.5948, 0.4643], ["Ta", 0.9977, 0.011, 0.7283], ["O", 0.2844, 0.5664, 0.6452], ["O", 0.3325, 0.2584, 0.5183], ["O", 0.6394, 0.0195, 0.7108], ["O", 0.4643, 0.8275, 0.8961], ["O", 0.3223, 0.0604, 0.8656], ["O", 0.7805, 0.6916, 0.3192], ["O", 0.5793, 0.629, 0.3764], ["O", 0.3846, 0.9755, 0.6603], ["Mg", 0.3316, 0.9406, 0.4123], ["Ta", 0.3028, 0.6253, 0.7197], ["Mg", 0.807, 0.4252, 0.6544], ["O", 0.0642, 0.6996, 0.3114], ["O", 0.6009, 0.849, 0.3419], ["O", 0.1459, 0.1988, 0.7115], ["Mg", 0.87, 0.3403, 0.4037], ["O", 0.4054, 0.99, 0.5089], ["Ta", 0.9929, 0.8061, 0.3267], ["O", 0.8768, 0.5673, 0.6002], ["O", 0.7937, 0.2243, 0.7863], ["O", 0.9926, 0.7861, 0.5199], ["O", 0.0602, 0.9598, 0.5963], ["Mg", 0.4801, 0.7272, 0.4018], ["O", 0.5688, 0.7659, 0.4795], ["H", 0.1092, 0.2202, 0.2094], ["H", 0.6567, 0.3442, 0.2694], ["H", 0.1405, 0.4587, 0.2392], ["H", 0.4383, 0.6, 0.2407], ["H", 0.0319, 0.3842, 0.856], ["H", 0.1023, 0.2334, 0.8867], ["H", 0.1034, 0.42, 0.9073], ["H", 0.4103, 0.7583, 0.9205]]}, "definitions": "The barrier for holes is the channel's valence edge less the insulator's, and that for electrons is the insulator's conduction edge less the channel's. By our own rule, the glass's valence edge passes over one filled level for every 20 anions, which in oxides usually puts it 0.2 to 0.7 eV under the highest, and with nitrogen can put it further. Its conduction edge passes over up to as many empty levels that are spread over fewer than ten atoms.", "run_times": ["r²SCAN and HSE06 on the channel in our DFT code, 2 runs (3 to 12 atoms): 24 to 45 s each on 16 vCPUs (AMD EPYC, Intel Xeon).", "melt, quench and vibrations of the glass with PET-MAD, 6 runs (104 atoms): 2,149 to 2,491 s each on 4 vCPUs (AMD EPYC).", "r²SCAN relaxation of the glass in our DFT code, 6 runs (104 atoms): 191 to 600 s each on 16 vCPUs (AMD EPYC, Intel Xeon).", "levels of the glass in our DFT code, once with HSE06 and twice with dielectric-dependent PBE0, 6 runs (104 atoms): 211 to 455 s each on 16 vCPUs (AMD EPYC, Intel Xeon).", "melt and quench of the film with PET-MAD, 16 runs (134 atoms): 938 to 2,247 s each on 4 vCPUs (AMD EPYC, Intel Xeon).", "relaxation of the sheet on the film with PET-MAD and D3, 16 runs (170 atoms): 313 to 1,190 s each on 4 vCPUs (AMD EPYC, Intel Xeon).", "r²SCAN+rVV10 relaxation of the stack in our DFT code, 16 runs (170 atoms): 83 to 154 s each on 16 vCPUs (AMD EPYC)."]}